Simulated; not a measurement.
{"formula": "La3RuCu", "space_group": "P-1", "property": "orbital make-up of the electronic states", "method": {"name": "r²SCAN, with Löwdin's projections of the states", "program": "our DFT code", "known_error": "In our tests on 61 crystals, our DFT code and VASP agreed within 0.05 eV on a centre and 1 point on a share nine times in ten, but another choice of orbitals often changes a share by 10 to 60% of itself, and typically moves a centre by 0.1 eV, or by 0.3 for an early metal's d and 0.7 for a metal's p."}, "notes": ["Our DFT code projects the states on free atoms' orbitals, made orthogonal by Löwdin's method, and our own script averages over energy, so counts and shares are approximate.", "A shell's centre is the mean energy of the middle 80% of its filled states, over all its element's atoms, and its marks are the means around their 10% and 90% points. Its count includes its share of the bonds, so a formally empty shell has one too.", "Energies are from the Fermi level, and states are counted down to −12 eV, or −17 for La 5d. A shell may have gaps between its marks, so its centre is a mean and needn't be a level. Weight in a distant band can pull a mark far out, and the centre too.", "Densities of states are of both spins, and are converged to about 5%, except beside narrow peaks and in dips. Those at the Fermi level are averaged over about 0.1 eV, so beside a steep edge they take in its tail.", "The rest of the states lies in shells that aren't named, such as most elements' outer s, or in no orbital, as between the atoms. Most metals' empty p shells aren't projected on, so their neighbours' counts and shares take in part of that weight.", "The d shell of La is wide enough to take in part of the neighbours' states, so its weight in the filled states and at the Fermi level can be too high.", "The f shell of La is empty in the free atom, so its count is mixed in from other states, and its weight in the filled states and at the Fermi level depends much on the projection."], "values": {"filled_shells": {"La 5d": {"electrons_per_atom": 2.3, "centre_eV": -1.68, "lower_mark_eV": -3.4, "upper_mark_eV": -0.3}, "La 4f": {"electrons_per_atom": 0.2, "centre_eV": -1.63, "lower_mark_eV": -3.0, "upper_mark_eV": -0.3}, "Ru 4d": {"electrons_per_atom": 7.4, "centre_eV": -2.05, "lower_mark_eV": -2.8, "upper_mark_eV": -1.1}, "Cu 3d": {"electrons_per_atom": 9.7, "centre_eV": -3.21, "lower_mark_eV": -3.5, "upper_mark_eV": -2.7}}, "states_at_the_fermi_level_per_eV_per_atom": 0.69, "mean_states_per_eV_per_atom_in_ranges_from_the_fermi_level": {"−1.5 to 0 eV": 0.78, "−0.3 to 0 eV": 0.76, "0 to 0.3 eV": 0.71, "0 to 1.5 eV": 1.04}, "shares_at_the_fermi_level_percent": {"La 5d": 65, "Ru 4d": 8, "La 4f": 6, "Cu 3d": 2, "the rest": 19}, "states_at_the_fermi_level_per_eV_per_atom_of_its_element": {"La 5d": 0.75, "La 4f": 0.066, "Ru 4d": 0.27, "Cu 3d": 0.065}}, "structure": {"cell": {"a": 5.976, "b": 6.936, "c": 7.492, "alpha": 72.42, "beta": 83.98, "gamma": 68.41}, "sites": [["La", "2i", 0.0489, 0.4274, 0.2912], ["La", "2i", 0.2553, 0.791, 0.922], ["La", "2i", 0.3983, 0.841, 0.374], ["Ru", "2i", 0.098, 0.1329, 0.6035], ["Cu", "2i", 0.2921, 0.175, 0.9764]], "relaxed_in": "r²SCAN", "starting_structure": "a calculated one from the Alexandria database"}, "ground_state": {"method": "r²SCAN", "program": "our DFT code", "energy_above_hull_meV_per_atom": 64, "magnetic_order": "none"}, "notes_on_the_results": {"notes": ["Within 1.5 eV of the Fermi level the density of states, per eV and atom and averaged over about 0.1 eV, is highest (1.36) at the upper end of that range. Within 1.5 eV of the Fermi level it is lowest (0.59) at −1.30 eV."]}, "run_times": {"this_property": ["Our DFT code, r²SCAN single point with density of states (10 atoms, 210 k-points, 1,188-point k-mesh for the density of states): 2.9 min on 16 vCPUs (Intel Xeon)."]}}